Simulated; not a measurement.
{"formula": "TlCl", "space_group": "Pm-3m", "property": "relaxed structure and ground state", "method": {"name": "BLYP", "program": "dft", "in_general": "The crystal is relaxed with density functional theory in a plane-wave PAW code, using BLYP, a GGA functional, with spin. DFT starts from a learned potential's guess (PET-MAD or PET-OMat) where that lies near the starting structure, and from the starting structure too where the guess goes far. A few collinear magnetic orders are tried wherever a moment survives, and the relaxation keeps the starting symmetry unless such an order lowers it. All this is at 0 K, for perfectly ordered crystals, without zero-point energy, spin–orbit coupling, a Hubbard U or long-range dispersion forces.", "caveats": ["Spin–orbit coupling, which is left out, may narrow this gap. In our tests on 202 insulators with thallium, pooled over methods from PBE and r²SCAN to hybrids and G₀W₀, it took 0.15 eV off the gap in the median, and up to 1.0."]}, "structure": {"cell": {"a": 4.018}, "sites": [["Tl", "1a", 0, 0, 0], ["Cl", "1b", 0.5, 0.5, 0.5]], "relaxed_in": "BLYP", "starting_structure": "a measured one from the Crystallography Open Database", "before_relaxation": {"space_group": "Pm-3m", "cell": {"a": 3.834}, "sites": [["Tl", "1a", 0, 0, 0], ["Cl", "1b", 0.5, 0.5, 0.5]]}}, "values": {"volume_Å3_per_atom": 32.44, "density_g_per_cm3": 6.14, "formation_energy_eV_per_atom": -1.067, "band_gap_eV": 2.45, "least_direct_gap_eV": 2.45, "magnetic_order": "none"}, "measured": ["Measured at an unlisted temperature: a = 3.834 Å (Wyckoff, Crystal Structures, volume 1, 1963; COD 9008794). That cell is probably in the old kX units, and so may be 0.2% too short. The relaxed volume is 15.1% larger."], "notes_on_the_results": {"notes": ["Relaxed TlCl: space group Pm-3m, 2 atoms in the primitive cell, 32.44 Å³ per atom, 6.14 g/cm³", "Neighbours: Tl has 8 Cl at 3.48 Å [TlCl₈ cube]. Cl has 8 Tl at 3.48 Å.", "Formation energy: −1.067 eV per atom, from hcp Tl (space group P6_3/mmc) and Cl₂ molecules.", "Magnetism: no moments survive from a start with parallel spins.", "Band gap (BLYP): 2.45 eV, direct, at X. Spin–orbit coupling, which is left out, may narrow this gap. In our tests on 202 insulators with thallium, pooled over methods from PBE and r²SCAN to hybrids and G₀W₀, it took 0.15 eV off the gap in the median, and up to 1.0."]}, "run_times": {"this_calculation": ["The learned potential PET-MAD, first guess at the structure, which DFT may not use (2 atoms): 14 s on 4 vCPUs (AMD EPYC).", "BLYP single point (2 atoms, 256 k-points, spin-polarised): 1 s on 4 vCPUs (Intel Xeon).", "BLYP relaxation, 2 runs (2 atoms): 2 s (9×9×9 k-mesh, 3 steps) and 3 s (256 k-points, 8 steps) on 4 vCPUs (Intel Xeon).", "BLYP single point with band energies, 2 runs (2 atoms, 128 k-points): 1 s (bands at 45 k-points) and 1 s (bands at 4 k-points) on 4 vCPUs (Intel Xeon).", "Together these used 88 vCPU-seconds."]}}